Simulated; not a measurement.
{"series": "A free film of a compound in the phase antipolar orthorhombic (Pbca) with (100) faces, 6 layers of cations thick, in a 1×2 cell, at its crystal's own lattice, bare", "what_changes": "the compound", "about": "These values are gathered from the members' own records, and the series may have further members that aren't given here. A pair of members is compared in the methods that have both. The methods disagree on it if two put it in opposite orders, each by more than any stated margin, and it's otherwise too close to tell if one is within that margin. Signs are counted likewise. A percentage is null where the mean size is within the margin. Agreement between methods doesn't show that they're right.", "quantities": [{"quantity": "the film's energy over the compound's usual crystal, in meV per cation", "methods_and_checks": ["Single points, in VASP unless another code is named, on r²SCAN+rVV10 structures that the learned potential PET-MAD searched, at 0 K with static nuclei. One-shot HSE06 is HSE06's energy and levels on r²SCAN+rVV10's orbitals, without self-consistency. r²SCAN+rVV10's bare surface energies, as means over Wulff shapes, against 17 measured on oxides, nearly all by calorimetry on powders: 28% off on average (our mark is 25%), and 7 are too large in size; the changes between them are 79% off (mark 50%), and 37 of 49 go the right way. This missed our marks. The measurements disagree too: monoclinic ZrO2 has 3.45 J/m² by its heat of solution (Radha et al., 2009), and 1.93 by that of adsorbing water (Drazin and Castro, 2015). r²SCAN+rVV10's shifts of the outer atoms, against 18 from diffraction on TiO2, Al2O3, MgO and ZnO: 64% off on average (our mark is 40%), and 12 are too large in size; 16 of 18 have the right sign. This missed our marks. A search with twice the effort, from another seed, found a lower form, by over 0.02 J/m², in 0 of 40 bare films that keep their phase. The largest gain was 0.00 J/m², or 0% of their mean surface energy. The records give the forms so found, but a film with no such start may have missed as much."], "members": [{"member": "HfO2", "note": "A film that we count as having left this phase is 0.29 J/m² lower in r²SCAN+rVV10. Any faces with which it leaves its phase are passed over, so its faces needn't be those that it has at other thicknesses. It may be partway to the polar orthorhombic (Pca2₁) phase, whose crystal, turned and evenly strained, fits its middle better than its own does: the atoms are a root-mean-square 0.23 Å off, against 0.26. It lies on another cut of the crystal than the one that breaks the fewest bonds, on which it ended higher or left its phase. Like films may lie on either cut, and a difference between them can be mainly due to that. Though it passes our marks, it may lie between the polar and antipolar phases, so its energy and stress aren't counted as its faces' own. It isn't the lowest form, as in the face's smallest cell a film that we count as having left this phase lies 0.33 J/m² lower in r²SCAN+rVV10.", "r²SCAN+rVV10": 661.9, "r²SCAN": 597.9, "PBEsol": 561.9, "LDA": 630.1, "one-shot HSE06": 554.7, "HSE06": 553.5}, {"member": "ZrO2", "note": "A film that we count as having left this phase is 0.24 J/m² lower in r²SCAN+rVV10. Any faces with which it leaves its phase are passed over, so its faces needn't be those that it has at other thicknesses. It may be partway to the polar orthorhombic (Pca2₁) phase, whose crystal, turned and evenly strained, fits its middle better than its own does: the atoms are a root-mean-square 0.23 Å off, against 0.28. It lies on another cut of the crystal than the one that breaks the fewest bonds, on which it ended higher or left its phase. Like films may lie on either cut, and a difference between them can be mainly due to that. Though it passes our marks, it may lie between the polar and antipolar phases, so its energy and stress aren't counted as its faces' own.", "r²SCAN+rVV10": 590.6, "r²SCAN": 530.9, "PBEsol": 502.8, "LDA": 570.0, "one-shot HSE06": 500.1, "HSE06": 499.6}, {"member": "Hf0.5Zr0.5O2", "note": "A film that we count as having left this phase is 0.15 J/m² lower in r²SCAN+rVV10. Any faces with which it leaves its phase are passed over, so its faces needn't be those that it has at other thicknesses. It may be partway to the polar orthorhombic (Pca2₁) phase, whose crystal, turned and evenly strained, fits its middle better than its own does: the atoms are a root-mean-square 0.24 Å off, against 0.28. It lies on another cut of the crystal than the one that breaks the fewest bonds, on which it ended higher or left its phase. Like films may lie on either cut, and a difference between them can be mainly due to that. Though it passes our marks, it may lie between the polar and antipolar phases, so its energy and stress aren't counted as its faces' own. It isn't the lowest form, as in the face's smallest cell a film that we count as having left this phase lies 0.24 J/m² lower in r²SCAN+rVV10.", "r²SCAN+rVV10": 606.9, "r²SCAN": 544.0, "PBEsol": 515.9, "LDA": 586.4, "one-shot HSE06": 508.0, "HSE06": 507.8}], "agreement": {"margin": 3.0, "all methods": {"on_each_member's_sign": {"agree": 3, "disagree": 0}, "on_each_pair's_order": {"agree": 3, "disagree": 0}}, "r²SCAN against r²SCAN+rVV10": {"on_each_member's_sign": {"agree": 3, "disagree": 0}, "on_each_pair's_order": {"agree": 3, "disagree": 0}, "mean_difference": -62.2, "mean_absolute_difference_as_percent_of_the_mean_size": 10.0, "mean_absolute_difference_in_changes_between_members_as_percent_of_their_mean_size": 6.0}, "PBEsol against r²SCAN+rVV10": {"on_each_member's_sign": {"agree": 3, "disagree": 0}, "on_each_pair's_order": {"agree": 3, "disagree": 0}, "mean_difference": -92.9, "mean_absolute_difference_as_percent_of_the_mean_size": 15.0, "mean_absolute_difference_in_changes_between_members_as_percent_of_their_mean_size": 17.1}, "LDA against r²SCAN+rVV10": {"on_each_member's_sign": {"agree": 3, "disagree": 0}, "on_each_pair's_order": {"agree": 3, "disagree": 0}, "mean_difference": -24.3, "mean_absolute_difference_as_percent_of_the_mean_size": 3.9, "mean_absolute_difference_in_changes_between_members_as_percent_of_their_mean_size": 15.8}, "one-shot HSE06 against r²SCAN+rVV10": {"on_each_member's_sign": {"agree": 3, "disagree": 0}, "on_each_pair's_order": {"agree": 3, "disagree": 0}, "mean_difference": -98.9, "mean_absolute_difference_as_percent_of_the_mean_size": 16.0, "mean_absolute_difference_in_changes_between_members_as_percent_of_their_mean_size": 23.4}, "HSE06 against r²SCAN+rVV10": {"on_each_member's_sign": {"agree": 3, "disagree": 0}, "on_each_pair's_order": {"agree": 3, "disagree": 0}, "mean_difference": -99.5, "mean_absolute_difference_as_percent_of_the_mean_size": 16.1, "mean_absolute_difference_in_changes_between_members_as_percent_of_their_mean_size": 24.4}}}, {"quantity": "the film's gap, in eV", "methods_and_checks": ["Single points, in VASP unless another code is named, on r²SCAN+rVV10 structures that the learned potential PET-MAD searched, at 0 K with static nuclei. One-shot HSE06 is HSE06's energy and levels on r²SCAN+rVV10's orbitals, without self-consistency. The crystals' ionisation energies in HSE06, one-shot or self-consistent, against 9 from photoemission on oxides and GaN: 7% off on average (our mark is 10%), and 3 are too large in size; the changes between them are 71% off (mark 50%), and 24 of 27 go the right way. This missed our marks. A search with twice the effort, from another seed, found a lower form, by over 0.02 J/m², in 0 of 40 bare films that keep their phase. The largest gain was 0.00 J/m², or 0% of their mean surface energy. The records give the forms so found, but a film with no such start may have missed as much. One-shot gaps are wider than self-consistent ones by 10% in TiO2, 32% in CeO2, and within 5% of them in our other compounds that had both."], "members": [{"member": "HfO2", "note": "A film that we count as having left this phase is 0.29 J/m² lower in r²SCAN+rVV10. Any faces with which it leaves its phase are passed over, so its faces needn't be those that it has at other thicknesses. It may be partway to the polar orthorhombic (Pca2₁) phase, whose crystal, turned and evenly strained, fits its middle better than its own does: the atoms are a root-mean-square 0.23 Å off, against 0.26. It lies on another cut of the crystal than the one that breaks the fewest bonds, on which it ended higher or left its phase. Like films may lie on either cut, and a difference between them can be mainly due to that. Though it passes our marks, it may lie between the polar and antipolar phases, so its energy and stress aren't counted as its faces' own. It isn't the lowest form, as in the face's smallest cell a film that we count as having left this phase lies 0.33 J/m² lower in r²SCAN+rVV10.", "r²SCAN+rVV10": 4.47, "one-shot HSE06": 5.66, "HSE06": 5.55}, {"member": "ZrO2", "note": "A film that we count as having left this phase is 0.24 J/m² lower in r²SCAN+rVV10. Any faces with which it leaves its phase are passed over, so its faces needn't be those that it has at other thicknesses. It may be partway to the polar orthorhombic (Pca2₁) phase, whose crystal, turned and evenly strained, fits its middle better than its own does: the atoms are a root-mean-square 0.23 Å off, against 0.28. It lies on another cut of the crystal than the one that breaks the fewest bonds, on which it ended higher or left its phase. Like films may lie on either cut, and a difference between them can be mainly due to that. Though it passes our marks, it may lie between the polar and antipolar phases, so its energy and stress aren't counted as its faces' own.", "r²SCAN+rVV10": 4.12, "one-shot HSE06": 5.36, "HSE06": 5.24}, {"member": "Hf0.5Zr0.5O2", "note": "A film that we count as having left this phase is 0.15 J/m² lower in r²SCAN+rVV10. Any faces with which it leaves its phase are passed over, so its faces needn't be those that it has at other thicknesses. It may be partway to the polar orthorhombic (Pca2₁) phase, whose crystal, turned and evenly strained, fits its middle better than its own does: the atoms are a root-mean-square 0.24 Å off, against 0.28. It lies on another cut of the crystal than the one that breaks the fewest bonds, on which it ended higher or left its phase. Like films may lie on either cut, and a difference between them can be mainly due to that. Though it passes our marks, it may lie between the polar and antipolar phases, so its energy and stress aren't counted as its faces' own. It isn't the lowest form, as in the face's smallest cell a film that we count as having left this phase lies 0.24 J/m² lower in r²SCAN+rVV10.", "r²SCAN+rVV10": 4.38, "one-shot HSE06": 5.61, "HSE06": 5.5}], "agreement": {"margin": 0.05, "all methods": {"on_each_member's_sign": {"agree": 3, "disagree": 0}, "on_each_pair's_order": {"agree": 2, "disagree": 0, "too_close_to_tell": 1}}, "one-shot HSE06 against r²SCAN+rVV10": {"on_each_member's_sign": {"agree": 3, "disagree": 0}, "on_each_pair's_order": {"agree": 2, "disagree": 0, "too_close_to_tell": 1}, "mean_difference": 1.22, "mean_absolute_difference_as_percent_of_the_mean_size": 28.2, "mean_absolute_difference_in_changes_between_members_as_percent_of_their_mean_size": 14.3}, "HSE06 against r²SCAN+rVV10": {"on_each_member's_sign": {"agree": 3, "disagree": 0}, "on_each_pair's_order": {"agree": 2, "disagree": 0, "too_close_to_tell": 1}, "mean_difference": 1.11, "mean_absolute_difference_as_percent_of_the_mean_size": 25.6, "mean_absolute_difference_in_changes_between_members_as_percent_of_their_mean_size": 11.4}}}]}